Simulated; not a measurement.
{"formula": "ZnAu2(CN)4", "space_group": "C2/c", "property": "band gap under pressure", "method": {"name": "r²SCAN, from cells of slightly less and more volume with the shape and atoms relaxed, at 0 K", "program": "dft", "known_error": "In our tests of r²SCAN on nine mostly stiff crystals without moments, the gap's dE/d ln V was on average 1.0 eV from the measured one and its dE/dP 7 meV per GPa, though a soft crystal's error per GPa can be many times that."}, "notes": ["The slopes leave out spin–orbit coupling, which can change them.", "The remaining notes are on the crystal's structure and ground state.", "A real form can lie above another if it is made at high pressure or temperature. DFT can also misrank two forms, as r²SCAN puts rutile above anatase, and hcp Co above bcc.", "The gap in r²SCAN is typically 20 to 30% too narrow, by our tests.", "With spin–orbit coupling a gap in r²SCAN is usually too narrow, so it needn't be nearer the real one than the gap without."], "caution": "The crystal's structure or ground state is in some doubt; see the notes after the results.", "values": {"gap_slope_with_pressure_meV_per_GPa": -613, "gap_slope_with_log_volume_eV": 3.59, "least_direct_gap_slope_with_log_volume_eV": 3.59, "hydrostatic_bulk_modulus_GPa": 5.9}, "measured": ["Measured on ZnAu2C4N4 (alpha polymorph, hexagonal, quartz-like, P6222): bulk modulus 16.7 GPa (298 K, variable-pressure crystallography).", "Measured on ZnAu2C4N4 (P6422): bulk modulus 16.7 GPa (give or take 1.6, at 298 K)."], "structure": {"cell": {"a": 9.993, "b": 10.683, "c": 15.686, "beta": 98.73}, "sites": [["Zn", "8f", 0.228, 0.4676, 0.2432], ["Au", "4a", 0, 0, 0], ["Au", "4c", 0.25, 0.25, 0], ["Au", "8f", 0.079, 0.3025, 0.5095], ["C", "8f", 0.0081, 0.3781, 0.0995], ["C", "8f", 0.0881, 0.0051, 0.3956], ["C", "8f", 0.1613, 0.2257, 0.6192], ["C", "8f", 0.2247, 0.3428, 0.8898], ["N", "8f", 0.0685, 0.4202, 0.1618], ["N", "8f", 0.1428, 0.0042, 0.3357], ["N", "8f", 0.2069, 0.1722, 0.681], ["N", "8f", 0.2131, 0.4003, 0.8266]], "relaxed_in": "r²SCAN", "starting_structure": "a measured one from the Crystallography Open Database"}, "ground_state": {"method": "r²SCAN", "program": "dft", "energy_above_hull_meV_per_atom": 281, "band_gap_eV": 3.07, "band_gap_with_spin_orbit_eV": 2.88, "magnetic_order": "none"}, "notes_on_the_results": {"notes": ["With 2% less and more volume (steps of 0.02 in ln V), and the shape and atoms relaxed, the pressure changes by +0.13 and −0.11 GPa, which is a bulk modulus of 5.9 GPa. Each 1% of volume changes a by 0.57%, b by 0.81% and c by −0.36%, and the angles too.", "The r²SCAN gap changes by −72 meV when squeezed and by +71 meV when stretched, so dE/d ln V is 3.59 eV and dE/dP is −612.9 meV per GPa.", "The gap stays direct, so the least direct gap has nearly the same slope.", "The remaining notes are on the crystal's structure and ground state.", "Another structure of this formula, one from the Materials Project in space group P6_422, lies 8 meV per atom below the crystal.", "The ground state's band edges weren't searched for again with spin–orbit coupling, so its gap with that may be too wide."]}, "run_times": {"this_property": ["r²SCAN relaxation in a fixed cell, 9 runs (44 atoms, 50 k-points): from 24 s (1 step) to 69 s (3 steps) on 16 vCPUs (AMD EPYC), summing to 7.1 min.", "r²SCAN single point with band energies, 3 runs (44 atoms, 16 k-points, bands at 33 k-points): 25 to 34 s each on 16 vCPUs (AMD EPYC), summing to 84 s.", "Together these used 2.3 vCPU-hours."]}}